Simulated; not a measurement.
{"formula": "BaPb3Br4F4", "space_group": "P4mm", "property": "refractive index and optical absorption", "method": {"name": "r²SCAN with spin–orbit coupling, by independent particles, with the shift that would give HSE06's gap without the coupling, and without excitons, local fields or phonons", "program": "dft", "known_error": "In our tests it missed 15 measured gaps of compounds of Tl, Pb or Bi by 0.4 eV on average, mostly too low, and eight refractive indices were 4% too high."}, "notes": ["Each transition is smeared by 0.1 eV, which limits how well an onset is placed.", "In our tests on five halides of Tl or Pb, HSE06's gap with the coupling was 0.4 to 1.0 eV narrower than the measured one.", "The remaining notes are on the crystal's structure and ground state.", "Without spin–orbit coupling, the gap in r²SCAN of a halide of Tl or Pb is typically about 10% too narrow.", "With spin–orbit coupling a gap in r²SCAN is usually too narrow, so it needn't be nearer the real one than the gap without."], "values": {"refractive_index_at_long_wavelengths": 2.13, "electronic_permittivity": 4.53, "refractive_index_at_589_nm": 2.22, "refractive_index_at_589_nm_by_polarisation": {"across c": 2.27, "along c": 2.12}, "birefringence_at_long_wavelengths": 0.124, "birefringence_at_589_nm": 0.151, "abbe_number": 16, "onset_of_direct_absorption_at_1_per_μm_eV": 3.99, "onset_above_band_gap_eV": 0.46, "onset_of_direct_absorption_at_10_per_μm_eV": 4.15, "direct_absorption_at_589_nm_per_μm": 0, "efficiency_of_an_ideal_solar_cell_0.5_μm_thick_by_direct_absorption_percent": 0.3}, "structure": {"cell": {"a": 4.278, "c": 15.17}, "sites": [["Ba", "1a", 0, 0, 0], ["Pb", "1a", 0, 0, 0.4976], ["Pb", "1b", 0.5, 0.5, 0.1954], ["Pb", "1b", 0.5, 0.5, 0.684], ["Br", "1a", 0, 0, 0.2722], ["Br", "1a", 0, 0, 0.7608], ["Br", "1b", 0.5, 0.5, 0.421], ["Br", "1b", 0.5, 0.5, 0.9125], ["F", "2c", 0.5, 0, 0.101], ["F", "2c", 0.5, 0, 0.5908]], "relaxed_in": "r²SCAN", "starting_structure": "a calculated one, made by putting other elements into a structure from the Materials Project or the Crystallography Open Database and relaxing it with the learned potential PET-OMat"}, "ground_state": {"method": "r²SCAN", "program": "dft", "energy_above_hull_meV_per_atom": 12, "magnetic_order": "none"}, "notes_on_the_results": {"notes": ["Every transition is moved up by 0.56 eV, which without the coupling would make the least direct gap 3.91 eV, as in HSE06. The coupling narrows r²SCAN's least direct gap by 0.38 eV, to 2.97 eV, which the shift makes 3.53 eV. It narrows r²SCAN's band gap by 0.39 eV, and the same change turns the 3.91 eV in HSE06 into 3.53 eV.", "Direct absorption that is under 1 per μm, but can still matter in a thick piece, begins at the least direct gap of 3.53 eV.", "Some polarisation reaches 1 per μm at 3.91 eV, and at 3.99 eV all of them do, a spread of 0.09 eV. By axis, it is first reached at 3.99 eV across c and 3.91 eV along c.", "Up to 11 eV, the mean ε₂, smoothed by 0.1 eV, has peaks of 6.3 at 4.8 eV and 6.1 at 7.1 eV.", "Without the coupling, by the same functional and shift, absorption would reach 1 per μm at 4.68 eV, which is 0.77 eV above its band gap of 3.91 eV; the spread between polarisations would be 0.37 eV; the index at 589 nm would be 2.15; the Abbe number would be 21.6; a film's efficiency would be 0.0%."]}, "run_times": {"this_property": ["r²SCAN single point (12 atoms, 144 k-points): 7 s on 4 vCPUs (AMD EPYC).", "HSE06 single point with band energies (12 atoms, 18 k-points, bands at 4 k-points): 17 s on 16 vCPUs (Intel Xeon).", "r²SCAN+SOC single point with band energies (12 atoms, 32 k-points, with a search for the band edges over many further k-points): 14 s on 16 vCPUs (Intel Xeon).", "r²SCAN+SOC single point with independent-particle optics (12 atoms, 98 k-points, 6,272-point k-mesh for the optics, 222 bands): 22 min on 16 vCPUs (Intel Xeon).", "r²SCAN single point with independent-particle optics (12 atoms, 98 k-points, 6,272-point k-mesh for the optics, 111 bands): 2.4 min on 16 vCPUs (Intel Xeon).", "r²SCAN single point with independent-particle optics (12 atoms, 64 k-points, 16-point k-mesh for the optics, 111 bands, k·p interpolation between the k-points): 33 s on 4 vCPUs (Intel Xeon).", "Together these used 6.7 vCPU-hours."]}}